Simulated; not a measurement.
{"formula": "MoCoP2", "space_group": "P6_3/mmc", "property": "electron–phonon coupling and superconductivity", "method": {"name": "Harmonic phonons and their coupling to the electrons by linear response in r²SCAN, without spin–orbit coupling, and then the isotropic Eliashberg equations, with an assumed μ* of 0.13, the conventional value (arXiv:cond-mat/9604124), which we take at the phonons' root mean square energy", "program": "dft", "known_error": "In our tests on 39 superconductors it gave 0.3 to 5.5 times the measured transition temperature, and typically 1.3 times, on 20 its λ was typically 1.5 times the value inferred from experiment, and a few metals that hardly superconduct, or don't, got transitions of up to 12 K."}, "notes": ["The mesh of phonons stands for a supercell 11 Å wide. The electrons' smearing of 0.4 eV, with which the phonons were calculated, can hide a weak charge-density wave. For the sums over the Fermi surface, the phonons and their coupling were interpolated onto a much denser mesh.", "Our own script gets the gap at 0 K, which is Δ and not 2Δ, from the isotropic transition by Mitrović's fit, the coherence length from that gap, and the penetration depth from λ and the plasma energy, as means over directions for a crystal without defects."], "caution": "Some of these results are doubtful; see the notes after them.", "values": {"electron_phonon_coupling_lambda": 0.48, "lambda_by_the_element_that_moves": {"Mo": 0.12, "Co": 0.17, "P": 0.19}, "three_lowest_branches_share_of_lambda_percent": 43, "most_strongly_coupled_share_of_the_zone_that_gives_half_of_lambda_percent": 35, "superconducting_temperature_K": 1.3, "superconducting_temperature_at_other_mu_star_K": {"0.10": 2.3, "0.16": 0.61}, "superconducting_temperature_anisotropic_K": 1.5, "superconducting_temperature_by_mcmillans_formula_K": 1.5, "superconducting_temperature_by_allen_and_dynes_formula_K": 1.5, "superconducting_gap_meV": 0.19, "gap_spread_percent": 75, "london_penetration_depth_nm": 54, "coherence_length_nm": 340, "sommerfeld_coefficient_with_phonon_enhancement_mJ_per_K2_per_mol_of_formula_units": 6.3, "states_of_both_spins_at_fermi_level_per_eV_per_atom": 0.45, "plasma_energy_eV": 4.4, "root_mean_square_fermi_speed_1e6_m_per_s": 0.47, "coupling_weighted_logarithmic_mean_phonon_energy_meV": 22, "coupling_weighted_root_mean_square_phonon_energy_meV": 28, "lambda_times_mean_square_phonon_energy_meV2": 370, "phonon_energy_below_which_half_of_lambda_lies_meV": 19, "highest_phonon_energy_meV": 53}, "structure": {"cell": {"a": 3.293, "c": 11.116}, "sites": [["Mo", "2b", 0, 0, 0.25], ["Co", "2a", 0, 0, 0], ["P", "4f", "1/3", "2/3", 0.1085]], "relaxed_in": "r²SCAN", "starting_structure": "a calculated one from the Materials Project"}, "ground_state": {"method": "r²SCAN", "program": "dft", "energy_above_hull_meV_per_atom": 0, "magnetic_order": "none"}, "notes_on_the_results": {"notes": ["The anisotropic transition temperature is from equations that let the gap vary over the Fermi surface, and follow the density of states away from the Fermi level. At a quarter of that temperature, the middle 90% of the states at the Fermi level have gaps of 0.14 to 0.30 meV, a spread of 75% of their mean.", "With an eighth of the points on the mesh for the Fermi surface, λ comes out within 1%, and the transition within 0.1 K. The full mesh's density of states is within 3% of the converged one. The phonons' own mesh wasn't refined. At q = (0, 0, 0.5) and q = (0.5, 0, 0.5) in the reciprocal axes of the cell that is given, where a distortion would double the primitive cell, the phonons are merely interpolated, so an instability there could be missed.", "The remaining notes are on the crystal's structure and ground state.", "Learned potentials relaxed some other structures of this formula and put them higher, and DFT didn't calculate them, so one may still be lower."]}, "run_times": {"this_property": ["r²SCAN single point, 2 runs (8 atoms): 4 s (98 k-points) and 10 s (1,125 k-points) on 4 vCPUs (AMD EPYC).", "r²SCAN relaxation (8 atoms, 484 k-points, 4 steps): 8 s on 4 vCPUs (AMD EPYC).", "r²SCAN DFPT electron–phonon coupling with its ground state, Boltzmann resistivity and Eliashberg equations (8 atoms, 432 k-points, 16-point q-mesh, 8,192-point fine k- and q-mesh): 8.3 min on 60 vCPUs (Intel Xeon).", "Together these used 8.3 vCPU-hours."]}}